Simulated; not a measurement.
{"formula": "Sc8CoAu2", "space_group": "C2/m", "property": "magnetic ordering temperature, exchange couplings and magnons", "method": {"name": "r²SCAN linear response, with a classical Monte Carlo", "program": "The DFT code and UppASD 6.0.2"}, "notes": ["The spins are turned slightly, with all the electrons free to relax, and the energy is mapped on E = −Σ J e·e over pairs of unit vectors, so a positive J favours parallel spins.", "The Curie–Weiss temperature is much rougher than an ordering temperature, and can have the wrong sign where couplings compete.", "A coupling's neighbours are the number of such pairs that an atom of its first site has, on average.", "An element's sites are numbered as they come in the structure.", "The values leave out spin–orbit coupling.", "The remaining notes are on the crystal's structure and ground state.", "r²SCAN puts the magnetic metals Cr, Fe and Co too low in energy beside many of their compounds, so one that has been made can seem unstable, most of all where that element is among its competing phases.", "r²SCAN can give a metal moments that are too large, or that the real one lacks, and can choose the wrong order."], "caution": "Some of these results are doubtful; see the notes after them.", "structure": {"cell": {"a": 15.944, "b": 4.794, "c": 6.367, "beta": 109.05}, "sites": [["Sc", "4i", 0.0947, 0, 0.4355], ["Sc", "4i", 0.1593, 0, 0.9581], ["Sc", "4i", 0.3024, 0, 0.7095], ["Sc", "4i", 0.4746, 0, 0.2086], ["Co", "2a", 0, 0, 0], ["Au", "4i", 0.3169, 0, 0.2981]], "relaxed_in": "r²SCAN", "starting_structure": "a guess, made by putting other elements into a known structure and scaling its cell"}, "values": {"curie_temperature_K": 116, "mean_field_temperature_K": 165, "curie_weiss_temperature_K": 165, "model_keeps_the_order": true, "magnon_bandwidth_meV": 150, "mean_spins_with_what_they_induce_μB": {"Co": 0.97}, "chief_couplings": [{"pair": "Co–Co", "distance_Å": 4.79, "neighbours": 2, "J_meV": 10.6}, {"pair": "Co–Co", "distance_Å": 6.37, "neighbours": 2, "J_meV": 2.3}, {"pair": "Co–Co", "distance_Å": 7.97, "neighbours": 4, "J_meV": 2.9}, {"pair": "Co–Co", "distance_Å": 8.32, "neighbours": 4, "J_meV": 1.9}, {"pair": "Co–Co", "distance_Å": 8.76, "neighbours": 4, "J_meV": -0.32}, {"pair": "Co–Co", "distance_Å": 9.59, "neighbours": 2, "J_meV": -0.8}, {"pair": "Co–Co", "distance_Å": 12.73, "neighbours": 2, "J_meV": -0.6}]}, "ground_state": {"method": "r²SCAN", "program": "dft", "energy_above_hull_meV_per_atom": 8, "magnetic_order": "ferromagnetic"}, "notes_on_the_results": {"notes": ["In this calculation it is a metal. The moment on Sc2 (0.15 μB) counts as induced, and not as a spin. Induced moments are by Hirshfeld's partitioning.", "All of one atom's couplings add up to: Co +42.6 meV. The model fades them out between 12 and 24 Å, and each sum is of the faded ones, though the chief couplings are given whole.", "In the model this order is stable against every small turn, so no spiral, canting or other order lies lower.", "Moments this small change their size as they turn, which the model leaves out, so the temperatures may be wrong by a factor of two or more.", "The magnons are from linear spin-wave theory without anisotropy, and the stiffness D of ħω = Dq² is 488 meV Å², the geometric mean of three principal values that run from 200 to 900. That is an exchange stiffness A of 0.82 pJ/m. But the long waves depend too much on distant couplings for that to be given as a value. The higher magnons would be broadened by the electrons' spin flips. The model holds these small moments at a fixed size, so its magnons may be far off.", "The response is on a k-mesh of 450 points, with a smearing of 0.1 eV.", "A metal's distant couplings converge slowly. In our test on 142 metals of up to 16 atoms, by the force theorem, a k-mesh 1.5 times as fine, with the couplings faded out by 36 Å, changed the mean-field temperature by a median 1%. It changed those stiffnesses and magnon speeds that we would give as values by a median 3%, and one in ten by over 14%, and it reversed the order's stability against small turns in 9 of the metals."]}, "run_times": {"this_property": ["r²SCAN single point (11 atoms, 72 k-points, spin-polarised, light settings): 29 s on 4 vCPUs (AMD EPYC).", "r²SCAN single point with exchange couplings (11 atoms, 450 k-points, spin-polarised): 8.6 min on 16 vCPUs (Intel Xeon).", "UppASD, classical Heisenberg Monte Carlo temperature scan with the model's ground state and spin waves (1 spin and 124 couplings per cell, supercells of some thousands of spins): 2.5 min on 2 vCPUs (AMD EPYC).", "Together these used 2.4 vCPU-hours."]}}